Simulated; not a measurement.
{"formula": "Y8GeP3S4", "space_group": "R-3m", "property": "surface energy and work function", "of": {"face": "(0 0 0 1)", "terminations": ["half a plane of S, with 4 Y at 1.68 Å beneath it as cut", "half a plane of S, with 4 Y at 1.68 Å beneath it as cut"]}, "method": {"name": "r²SCAN on a slab", "program": "dft", "known_error": "In our r²SCAN tests, work functions were 0.2 eV too low on average and up to 0.7 (37 faces of 16 crystals), and five elements' mean surface energies within 21% of measurement; compounds' are untested."}, "notes": ["The surface stress is rough: in our test on one face of a metal, it went from 0.8 to 1.9 N/m with the mesh and the thickness.", "The cut leaves half of one plane on each side, and a face that ends in a whole plane can have very different values.", "The cut breaks 21.8 Y–S (2.84 to 2.86 Å) bonds per nm², for the two new faces together.", "The slab's two sides end in the same planes, but their atoms may lie differently, so its energy and stress are their means, and any pair of numbers has one for each.", "The slab is bare and stoichiometric. A learned potential (PET-OMat) chose its cut and starting positions, from which r²SCAN relaxed it, with its middle held. A reconstruction may have been missed, and no other thickness was tried."], "values": {"mean_surface_energy_J_per_m2": 1.33, "work_function_eV": [4.3, 4.22], "mean_tensile_surface_stress_averaged_over_directions_N_per_m": -0.3, "outer_atoms_move_out_from_slab_middle_A": [{"S": -0.16}, {"S": -0.14}]}, "structure": {"cell": {"a": 7.982, "c": 19.531}, "sites": [["Y", "6c", 0, 0, 0.2531], ["Y", "18h", 0.166, 0.834, 0.5856], ["Ge", "3a", 0, 0, 0], ["P", "9e", 0.5, 0, 0], ["S", "3b", 0, 0, 0.5], ["S", "9d", 0.5, 0, 0.5]], "relaxed_in": "r²SCAN", "starting_structure": "a calculated one from the Alexandria database", "slab": {"atoms": 32, "thickness_A": 13.0, "surface_cell": {"a": 7.98, "b": 7.98, "gamma": 120.0}}}, "ground_state": {"method": "r²SCAN", "program": "dft", "energy_above_hull_meV_per_atom": 7, "magnetic_order": "none"}, "notes_on_the_results": {"notes": ["Another cut of this face gives 1.72 J/m², as the mean of its two sides."]}, "run_times": {"this_property": ["The learned potential PET-OMat, first guess at the structure, which DFT may not use (16 atoms): 8 s on 4 vCPUs (AMD EPYC).", "The learned potential PET-OMat, screening and relaxations of candidate slabs, 3 runs (at most 112 atoms): from 40 s (1 face) to 2.0 min (12 faces) on 16 vCPUs (AMD EPYC), summing to 3.7 min.", "r²SCAN relaxation in a fixed cell, 4 runs (32 atoms, 25 k-points, cell with vacuum): from 54 s (5 steps) to 2.0 min (4 steps) on 16 vCPUs, summing to 5.1 min.", "r²SCAN single point, 7 runs: from 38 s (16 atoms, 490 k-points) to 90 s (32 atoms, 49 k-points, cell with vacuum) on 16 vCPUs (Intel Xeon), summing to 6.8 min.", "Together these used 4.2 vCPU-hours.", "These runs were for 4 cuts of its faces together."]}}